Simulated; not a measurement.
{"formula": "In2SiTe", "space_group": "I-42d", "property": "electric field gradients and quadrupole couplings", "method": {"name": "r²SCAN+rVV10", "program": "dft", "known_error": "In our tests on 74 crystals, 83 quadrupole couplings of various elements lay typically 10% from the measured ones, and within 25% four times in five, though small ones can be far off."}, "notes": ["The gradients are for atoms at rest. Vzz is the tensor's principal value of largest size. A coupling is the size of eQVzz/h, for the isotope's tabulated quadrupole moment Q (Stone, IAEA, INDC(NDS)-0833, 2021).", "Spin–orbit coupling is left out, which can move the gradients at and beside In and Te. In our tests it moved some heavy elements' by next to nothing, and Bi's in Bi₂Se₃ by over half.", "The remaining notes are on the crystal's structure and ground state.", "Without spin–orbit coupling, a narrow gap in r²SCAN+rVV10 of a compound of Sb, Te, Hg or Tl can be too wide as well as too narrow.", "With spin–orbit coupling a gap in r²SCAN+rVV10 is usually too narrow, so it needn't be nearer the real one than the gap without."], "values": {"sites": {"In": {"Vzz_1e21_V_per_m2": -25.3, "asymmetry": 0.46, "Vzz_axis": "at 30° to its shortest bond (to Si)", "isotope": "115In", "quadrupole_coupling_size_MHz": 473, "highest_NQR_line_MHz": 77.4}, "Si": {"Vzz_1e21_V_per_m2": -0.174, "asymmetry": 0.0}, "Te": {"Vzz_1e21_V_per_m2": -2.65, "asymmetry": 0.0}}}, "structure": {"cell": {"a": 6.312, "c": 12.643}, "sites": [["In", "8d", 0.2011, 0.25, 0.125], ["Si", "4a", 0, 0, 0], ["Te", "4b", 0, 0, 0.5]], "relaxed_in": "r²SCAN+rVV10", "starting_structure": "a calculated one from the Alexandria database"}, "ground_state": {"method": "r²SCAN+rVV10", "program": "dft", "energy_above_hull_meV_per_atom": 81, "magnetic_order": "none"}, "notes_on_the_results": {"notes": ["By Löwdin's projections, In's p orbital along the axis of Vzz holds 0.72 electrons, and the two across it 0.51 each on average. These counts move charge from anions to cations, so they compare only between sites with like neighbours, and to about 0.03 electron. In our tests such counts followed large changes of a gradient, but not always those of about 10%."]}, "run_times": {"this_property": ["r²SCAN+rVV10 single point with electric field gradients (8 atoms, 147 k-points): 22 s on 4 vCPUs (AMD EPYC).", "r²SCAN+rVV10 single point (8 atoms, 147 k-points): 26 s on 4 vCPUs (AMD EPYC).", "Together these used 3.2 vCPU-minutes."]}}